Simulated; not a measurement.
{"formula": "MnGaTaO6", "space_group": "P4_2nm", "property": "relaxed structure and formation energy", "method": {"name": "r²SCAN+U (U = 1.7 eV on Mn)", "program": "dft", "known_error": "On oxides and halides with a U in our tests, it missed measured formation enthalpies by 0.03 eV per atom and volumes by 1% on average. Its competing phases and elements may have used any of our builds. Put on one zero, their energies agreed within 0.13 meV per atom in nine of ten, but about one magnetic run in fifty ended in another state."}, "notes": ["A learned potential took the relaxation's first steps, and DFT finished it. No distortion of lower symmetry was looked for, except any that an order of spins or orbitals brings, so the crystal may be unstable against one.", "The values with spin–orbit coupling rest on a further run, with no atom moved and the spins started along c. All the others leave it out.", "The hull is built from a list of measured and predicted phases of these elements, in the same method. Most of those were relaxed by a learned potential and then loosely by DFT, which in a few left the potential's cell as it was.", "The energies of the metals with a U, and of O₂, F₂ and Cl₂, each have a shift that is fitted to measured formation enthalpies.", "A label such as O1 counts that element's sites, in the structure's order.", "Our list of phases has no other structure of this formula, so none was compared.", "Its gap is called direct or indirect in the zone of the magnetic cell, which is twice as large as the crystal's primitive cell and folds its bands.", "In our tests on oxides, the gap in r²SCAN with a U missed measured ones by 0.5 eV on average, and was about as often too wide as too narrow.", "r²SCAN+U can choose the wrong magnetic order, or give one to a crystal that really has none."], "structure": {"cell": {"a": 4.565, "c": 8.905}, "sites": [["Mn", "2a", 0, 0, 0], ["Ga", "2a", 0, 0, 0.3319], ["Ta", "2a", 0, 0, 0.6653], ["O", "4c", 0.1912, 0.1912, 0.1617], ["O", "4c", 0.1933, 0.1933, 0.8374], ["O", "4c", 0.2044, 0.2044, 0.5012]], "relaxed_in": "r²SCAN+U (U = 1.7 eV on Mn)", "before_relaxation": {"source": "a calculated one from the Alexandria database", "space_group": "P4_2nm", "cell": {"a": 4.629, "c": 9.026}, "sites": [["Mn", "2a", 0, 0, 0], ["Ga", "2a", 0, 0, 0.3316], ["Ta", "2a", 0, 0, 0.6651], ["O", "4c", 0.1919, 0.1919, 0.1626], ["O", "4c", 0.1927, 0.1927, 0.836], ["O", "4c", 0.203, 0.203, 0.5019]]}}, "values": {"formation_energy_eV_per_atom": -2.443, "energy_above_hull_meV_per_atom": 26, "band_gap_eV": 1.45, "gap_is_direct": true, "least_direct_gap_eV": 1.45, "density_g_per_cm3": 7.19, "volume_Å3_per_atom": 10.31, "magnetic_order": "antiferromagnetic", "kind_of_order_is_decided_in_this_method": true, "net_moment_μB_per_formula_unit": 0.0, "formation_energy_with_spin_orbit_eV_per_atom": -2.442, "band_gap_with_spin_orbit_eV": 1.45, "dimensions_of_bonding": 3, "is_polar": true, "nearest_neighbours_Å": {"Mn–O": 1.9, "Ga–O": 1.95, "Ta–O": 1.97}, "neighbours": {"Mn": "6 O (2 at 1.90 and 4 at 1.91 Å) [MnO₆ octahedron, angles 81 to 99°]", "Ga": "6 O (2 at 1.95, 2 at 1.98 and 2 at 2.00 Å) [GaO₆ octahedron, angles 78 to 100°]", "Ta": "6 O (2 at 1.97, 2 at 1.98 and 2 at 1.99 Å) [TaO₆ octahedron, angles 78 to 99°]", "O1": "1 Mn at 1.90 Å, 1 Ga at 1.95 Å and 1 Ta at 1.99 Å", "O2": "1 Mn at 1.91 Å, 1 Ta at 1.98 Å and 1 Ga at 1.98 Å", "O3": "1 Mn at 1.91 Å, 1 Ta at 1.97 Å and 1 Ga at 2.00 Å"}, "shortest_distances_of_other_pairs_Å": {"Mn–Ga": 2.96, "Ga–Ta": 2.97, "Mn–Ta": 2.98}, "lowest_mixture_of_other_formulas": [{"formula": "GaTaO4", "space_group": "P2/c", "share_of_atoms": 0.667, "formation_energy_eV_per_atom": -2.786, "structure_is_by_analogy": true}, {"formula": "MnO2", "space_group": "P4_2/mnm", "share_of_atoms": 0.333, "formation_energy_eV_per_atom": -1.836, "structure_is_from": "the Materials Project"}], "energy_above_that_mixture_meV_per_atom": 26}, "notes_on_the_results": {"notes": ["Through its 6 O, Mn shares edges with 1 Ga and 1 Ta, and corners with 4 Ga and 4 Ta. Through its 6 O, Ga shares edges with 1 Mn and 1 Ta, and corners with 4 Mn and 4 Ta. Through its 6 O, Ta shares edges with 1 Mn and 1 Ga, and corners with 4 Mn and 4 Ga.", "The formation energy is relative to Mn's fitted energy, α-Ga, bcc Ta and O₂'s fitted energy.", "Occupations of the d shells' natural orbitals, out of 1 for each spin, with U = 1.7 eV on Mn: Mn, majority 0.99 × 3, 0.49, 0.46 and minority 0.33, 0.31, 0.14, 0.13, 0.09."]}, "run_times": {"relaxation_and_ground_state": ["The learned potential PET-OMat, first guess at the structure, which DFT may not use (18 atoms): 10 s on 4 vCPUs (AMD EPYC).", "r²SCAN+U single point, 8 runs: from 8 s (18 atoms, 75 k-points, light settings) to 37 s (36 atoms, 32 k-points, spin-polarised, light settings) on 4 vCPUs (AMD EPYC), summing to 3.0 min.", "r²SCAN+U single point, 6 runs (spin-polarised): from 21 s (36 atoms, 32 k-points, light settings) to 43 s (36 atoms, 128 k-points) on 16 vCPUs (AMD EPYC), summing to 2.8 min.", "r²SCAN+U relaxation (18 atoms, 75 k-points, spin-polarised, 6 steps): 16 s on 16 vCPUs (AMD EPYC).", "r²SCAN+U single point with band energies, 3 runs (36 atoms, spin-polarised): from 16 s (3×3×3 k-mesh, bands at 7 k-points) to 59 s (128 k-points, bands at 39 k-points) on 16 vCPUs (AMD EPYC), summing to 1.9 min.", "r²SCAN+U+SOC single point with band energies (36 atoms, 3×3×3 k-mesh, bands at 7 k-points): 2.8 min on 16 vCPUs (AMD EPYC).", "Together these used 2.3 vCPU-hours."]}}